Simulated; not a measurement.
{"formula": "C2H10MoN2O10S2", "space_group": "C2/c", "property": "refractive index and optical absorption", "method": {"name": "r²SCAN+U+rVV10 by independent particles, moved to HSE06's gap, without excitons, local fields, phonons or spin–orbit coupling", "program": "dft", "known_error": "In our tests on 54 crystals with direct gaps over 1.2 eV, it missed the refractive index measured below the gap by 3% on average, while Abbe numbers were about a quarter too high, and absorption near the edge was often only half the measured."}, "notes": ["Local fields would lower the index and the absorption most for light polarised perpendicular to its chains.", "The onsets share the error of HSE06's gap. In our tests on 35 oxides of early transition metals to which it gave over 4 eV, HSE06's gap was always wider than the measured one, mostly an edge of absorption, by 1.0 eV on average.", "Coordinates of k are in the reciprocal axes of the conventional cell.", "The remaining notes are on the crystal's structure and ground state.", "In our tests on oxides, the gap in r²SCAN with a U missed measured ones by 0.5 eV on average, and was about as often too wide as too narrow."], "values": {"refractive_index_at_long_wavelengths": 1.75, "electronic_permittivity": 3.06, "refractive_index_at_589_nm": 1.78, "refractive_index_at_589_nm_by_polarisation": {"at 51° from a": 1.74, "along b": 1.75, "at 21° from c": 1.84}, "birefringence_at_long_wavelengths": 0.094, "birefringence_at_589_nm": 0.104, "abbe_number": 36, "onset_of_direct_absorption_at_1_per_μm_eV": 4.46, "onset_above_band_gap_eV": 0.09, "onset_of_direct_absorption_at_10_per_μm_eV": 4.83, "direct_absorption_at_589_nm_per_μm": 0, "efficiency_of_an_ideal_solar_cell_0.5_μm_thick_by_direct_absorption_percent": 0.0}, "structure": {"cell": {"a": 9.665, "b": 13.469, "c": 8.652, "beta": 120.43}, "sites": [["N", "8f", 0.0517, 0.1827, 0.0673], ["H", "8f", 0.0157, 0.1913, 0.5696], ["H", "8f", 0.0977, 0.1115, 0.0942], ["H", "8f", 0.1129, 0.2672, 0.3992], ["H", "8f", 0.1371, 0.1352, 0.3988], ["H", "8f", 0.1453, 0.2333, 0.1148], ["Mo", "4e", 0, 0.5553, 0.25], ["C", "8f", 0.0511, 0.1964, 0.3518], ["S", "8f", 0.2503, 0.4261, 0.1776], ["O", "8f", 0.0864, 0.3679, 0.6677], ["O", "8f", 0.1073, 0.4244, 0.2009], ["O", "8f", 0.122, 0.0124, 0.6909], ["O", "8f", 0.1947, 0.4712, 0.9925], ["O", "8f", 0.1986, 0.1763, 0.8219]], "relaxed_in": "r²SCAN+U+rVV10 (U = 2.7 eV on Mo)", "starting_structure": "a measured one from the Crystallography Open Database"}, "ground_state": {"method": "r²SCAN+U+rVV10", "program": "dft", "energy_above_hull_meV_per_atom": 103, "magnetic_order": "none"}, "notes_on_the_results": {"notes": ["Every transition is moved up by 1.08 eV, which makes the least direct gap 4.37 eV, as in HSE06. That is also its band gap.", "The transition across r²SCAN+U+rVV10's least direct gap, at the zone-boundary point k = (0, 1, 0), is weak: its Kane energy 2|p|²/m is 0.01 eV, as a mean over polarisations. The first transition at that point whose mean Kane energy is 1 eV or more lies 1.71 eV higher.", "Some polarisation reaches 1 per μm at 4.43 eV, and at 4.66 eV all of them do, a spread of 0.23 eV. The first polarisation lies along b and the last at 53° from a, 90° apart.", "Up to 11 eV, the mean ε₂, smoothed by 0.1 eV, has 6 peaks, of which the lowest in energy and the most prominent are 1.1 at 5.0 eV, 2.7 at 6.3 eV, 2.3 at 8.0 eV and 2.4 at 9.3 eV."]}, "run_times": {"this_property": ["HSE06 single point with band energies (54 atoms, 18 k-points, bands at 5 k-points): 23 s on 16 vCPUs (AMD EPYC).", "r²SCAN+U+rVV10 single point with independent-particle optics (54 atoms, 84 k-points, 247 bands, k·p interpolation between the k-points): 90 s on 16 vCPUs (Intel Xeon).", "r²SCAN+U+rVV10 single point with independent-particle optics (54 atoms, 84 k-points, 1 k-point for the optics, 84 empty bands): 55 s on 16 vCPUs (Intel Xeon).", "Together these used 45 vCPU-minutes."]}}